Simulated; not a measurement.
{"material": "amorphous SiO₂/largely crystalline HfO₂ with an oxide layer of Tc, at 10.9×10¹⁴ cations/cm²", "family": "thinner and thicker dipole layers between amorphous silica and largely crystalline hafnia", "design": {"dopant": "Tc", "codopant": null, "share": 50, "cations": 12}, "added_cations_1e14_per_cm2": {"Tc": 10.88}, "method": "Learned potentials made this structure. NEP89 quenched the two films, and PET-MAD relaxed them, and then, with every mass set to 25 u, melted the middle of the stack at 5000 K, held it at 3200 K for 4.5 ps, cooled it to 1400 K in 9 ps and then to 100 K, and relaxed it. r²SCAN at 500 eV (PAW, Γ point, dipole correction) then relaxed it for up to 12 steps, towards 0.12 eV/Å. Atoms tagged 0 stayed where the potentials put them, and those tagged 2 moved as one body. The undoped stacks' and crystalline oxides' values were calculated beforehand in the DFT code, with the same PAW files. A threshold shift is the vacuum step of a blank, which is the same stack with a layer of HfO₂, less this stack's. In trials with Tc alone, at eight cations a cell, no chain of bonds joined the silica to the hafnia in 8 of 11 cells. The shift of such a cell is that of two separate faces with the oxide between them, and not of a bonded gate stack. The blank's layer has as many cations as this one. What HSE06 adds to the blank is taken from a blank with eight. No cell was tested for whether bonds still join the silica to the hafnia.", "check_against_measurements": "At this dose the method failed its check. With La, Al and Y, mean shifts from the blank were 0.37 V off, where predicting no shift gives 0.29, though the three came out in the measured order. From the stack with no layer, which wasn't the check's zero, they were 0.20 V off. The measured values were interpolated or scaled from other doses, and the other elements and quantities are unchecked at this one. No measured shift was compared for Tc.", "limits": "There is no silicon channel, gate metal or fixed charge, and the layer was put at the interface by hand. The potentials have no explicit long-range electrostatics. PET-MAD's energies favour large dipoles more than r²SCAN's do, so it probably exaggerates differences between layers. The slab's free faces can set its gap. The melt's height is fixed by an assumed volume for each oxide, which the added thickness mostly repeats.", "note": "This is one small glass. Its step scatters from glass to glass by 0.6 to 1.2 V, depending on the layer, so only the mean of many is a prediction. A state's shares are as the DFT code divides it among the atoms, and another division would give other shares.", "zero_of_the_shifts": "The blank only adds HfO₂ to HfO₂, which should shift nothing, yet its vacuum step lies 0.41 ± 0.05 V from that of the stack with no layer, for an unknown cause. So the zero of these shifts is unsure by about that much, and those from the blank were mostly more negative than the measured ones.", "left_out_of_the_mean_because": "the gap was under 0.2 eV", "r2SCAN": {"vacuum_step_hafnia_less_silica_eV": 0.39, "slab_gap_eV": 0.014, "highest_filled_state_shares": {"Si": 0.0, "O": 0.95, "Hf": 0.05, "Tc": 0.0}, "lowest_empty_state_shares": {"Si": 0.02, "O": 0.45, "Hf": 0.0, "Tc": 0.53}, "threshold_shift_V": -2.115, "largest_force_left_eV_per_angstrom": 0.831, "dopants": {"Tc": {"effective_coordination_number": 3.86, "oxygen_bond_angstrom": 1.716, "share_of_its_oxygens_on_Si": 0.04, "share_of_its_oxygens_on_Hf": 0.28}}, "Si_O_Si_bridges": 47, "oxygens_on_one_Si": 2, "O_O_bonds": 0}, "structure_from_the_learned_potentials": {"cell_angstrom": [10.5, 10.5, 35.0], "elements": "Si Si O O O O Si Si O Si Si Si O O Si O O O O O Si Si Si O Si Si O O Si Si O Si O O O O O Si Si O O O O O O O O O O O Si O Si O O O Si O O O Si O O O O O O O O Si Si O O O O O O O O Hf Hf O Hf Hf O O Hf O O Hf Hf O O O Hf O O O O O O O Hf O O Hf Hf Hf Hf O O Hf Hf O O O Hf Hf O O O O O O Hf O O Hf Hf O O O O Hf O O Hf O O O Hf O Hf O O O O O O O O O Tc O O O O O O O O O O O O O O Tc O O O O Tc O Tc Tc O Tc O O Tc O O O O O O O Tc O Tc O O Tc O O Tc Tc", "tags": "010100010111011111010101011000001110111100011011101101011010000110011010122222112222222112211212121211111112222112212221112122121212211111221111111111111111111111111111111111111111111111111111111111", "positions_angstrom": [[0.085, 1.847, 6.153], [1.045, 8.144, 9.183], [5.733, 1.923, 8.815], [1.355, 2.439, 11.171], [9.48, 2.924, 5.522], [9.494, 8.159, 6.093], [8.336, 3.964, 6.148], [1.179, 8.883, 12.193], [6.788, 7.422, 5.863], [2.966, 2.345, 11.045], [6.929, 1.809, 9.875], [3.775, 10.22, 12.233], [6.843, 3.628, 5.574], [3.282, 6.363, 11.206], [4.558, 7.367, 11.063], [3.608, 3.071, 12.358], [5.835, 6.642, 11.716], [10.141, 9.262, 12.551], [8.656, 5.58, 6.044], [8.188, 7.365, 12.753], [0.212, 9.227, 6.444], [0.207, 3.601, 11.199], [4.4, 2.756, 8.42], [1.56, 10.216, 16.043], [8.275, 7.118, 6.525], [8.756, 7.286, 9.62], [1.389, 8.921, 10.57], [4.267, 8.167, 5.081], [3.259, 9.254, 5.832], [3.869, 7.798, 8.2], [1.657, 8.867, 5.72], [5.261, 3.991, 5.835], [7.199, 2.036, 13.044], [8.104, 6.073, 10.479], [1.396, 7.358, 12.717], [4.216, 2.88, 5.21], [4.312, 8.773, 11.794], [6.573, 0.612, 12.52], [7.377, 6.21, 11.937], [3.556, 3.134, 9.752], [1.594, 2.156, 5.604], [10.28, 0.24, 5.957], [2.362, 7.375, 8.628], [4.799, 7.769, 9.516], [2.288, 9.895, 12.865], [8.092, 7.309, 8.145], [8.385, 1.532, 9.206], [3.463, 0.807, 11.048], [7.162, 3.178, 10.73], [3.715, 9.208, 7.402], [7.834, 3.303, 12.216], [8.517, 8.649, 10.518], [5.203, 6.975, 5.76], [7.429, 4.792, 12.707], [8.313, 3.641, 7.729], [7.621, 9.916, 12.812], [8.62, 8.825, 12.157], [0.012, 2.103, 7.754], [10.363, 7.065, 9.464], [4.516, 6.73, 7.2], [3.172, 1.799, 5.881], [5.078, 5.465, 5.135], [3.427, 1.845, 7.492], [0.989, 4.969, 11.618], [10.038, 3.678, 9.732], [3.462, 0.288, 5.324], [4.916, 3.97, 7.447], [0.718, 3.848, 17.34], [6.492, 0.645, 10.898], [9.313, 2.744, 8.622], [2.092, 5.982, 12.249], [0.502, 9.185, 8.062], [9.127, 0.548, 20.35], [4.136, 4.27, 28.106], [1.659, 2.514, 29.864], [4.468, 6.019, 29.917], [9.718, 2.512, 29.918], [1.659, 6.017, 29.864], [8.135, 2.701, 26.229], [9.045, 2.639, 24.277], [3.025, 9.516, 28.39], [6.908, 9.518, 29.862], [5.613, 7.765, 29.492], [0.362, 4.262, 29.493], [4.136, 0.767, 28.107], [1.608, 7.767, 27.905], [0.361, 7.763, 29.492], [8.001, 6.014, 26.276], [9.069, 5.9, 19.593], [0.364, 0.762, 29.493], [8.276, 9.515, 28.39], [7.98, 2.054, 22.421], [8.043, 9.69, 22.533], [9.388, 0.764, 28.106], [1.508, 0.802, 25.875], [6.858, 7.763, 27.905], [0.222, 9.659, 25.802], [1.659, 9.515, 29.864], [3.966, 9.377, 22.328], [6.91, 6.018, 29.865], [6.005, 5.011, 21.022], [4.263, 7.172, 17.45], [6.566, 4.174, 25.823], [0.12, 2.306, 22.481], [7.886, 4.307, 24.257], [9.158, 6.03, 24.572], [1.407, 4.23, 25.714], [3.025, 6.019, 28.391], [5.611, 0.765, 29.493], [4.467, 9.516, 29.917], [6.906, 2.515, 29.862], [1.246, 7.788, 25.752], [4.126, 9.535, 24.568], [9.719, 6.013, 29.915], [1.608, 4.266, 27.907], [0.208, 5.92, 25.969], [8.275, 2.513, 28.392], [8.276, 6.014, 28.39], [4.465, 2.519, 29.919], [2.798, 9.628, 26.264], [9.885, 8.19, 20.878], [5.571, 2.521, 25.878], [9.386, 4.261, 28.107], [8.012, 9.365, 26.246], [3.025, 2.518, 28.39], [6.858, 0.765, 27.906], [10.44, 4.405, 23.878], [5.61, 4.267, 29.494], [3.921, 6.177, 24.554], [6.856, 4.267, 27.908], [5.429, 5.914, 25.94], [1.608, 0.768, 27.906], [9.386, 7.764, 28.103], [6.552, 7.74, 25.836], [8.285, 0.782, 24.614], [8.712, 6.106, 22.348], [6.538, 0.772, 25.736], [2.656, 7.803, 24.394], [4.137, 7.768, 28.104], [9.718, 9.513, 29.917], [9.089, 9.354, 24.478], [0.503, 1.035, 18.218], [1.389, 4.001, 22.385], [7.875, 7.678, 24.326], [5.269, 3.652, 14.405], [9.248, 9.768, 16.679], [0.268, 2.356, 25.366], [5.346, 2.553, 21.86], [2.344, 0.274, 24.022], [7.36, 7.881, 17.869], [3.197, 7.97, 20.052], [6.882, 8.862, 15.36], [1.903, 3.63, 18.629], [0.398, 4.425, 14.764], [7.427, 3.083, 19.785], [2.461, 4.668, 24.016], [5.829, 7.962, 20.772], [5.185, 4.581, 23.736], [6.727, 2.181, 17.32], [0.782, 5.763, 21.395], [5.468, 9.496, 26.176], [2.501, 2.262, 22.578], [2.738, 5.945, 26.247], [3.965, 6.524, 22.337], [8.78, 4.017, 17.575], [1.648, 0.141, 21.082], [3.325, 4.297, 21.378], [3.633, 3.72, 14.085], [10.483, 10.464, 23.226], [5.045, 0.354, 13.08], [8.32, 3.898, 15.122], [0.885, 8.812, 18.282], [9.84, 3.614, 15.792], [3.652, 4.846, 16.015], [4.946, 4.161, 22.012], [7.222, 3.519, 18.189], [2.604, 2.54, 26.286], [7.876, 0.569, 21.481], [2.84, 5.033, 18.688], [5.41, 0.445, 24.136], [4.888, 5.769, 16.812], [10.088, 1.956, 15.63], [6.43, 0.443, 20.637], [8.918, 7.04, 15.777], [2.742, 2.592, 14.927], [2.827, 5.312, 13.548], [10.363, 7.696, 24.222], [9.472, 3.208, 12.193], [9.725, 6.526, 21.019], [1.136, 3.401, 20.175], [4.252, 7.965, 21.362], [5.901, 4.806, 18.048], [5.174, 7.812, 24.301], [1.348, 0.869, 22.542], [2.969, 2.378, 18.286], [5.983, 6.178, 15.613], [0.465, 10.112, 17.311], [8.079, 8.355, 16.42]]}, "structure_after_r2SCAN": {"cell_angstrom": [10.5, 10.5, 35.0], "elements": "Si Si O O O O Si Si O Si Si Si O O Si O O O O O Si Si Si O Si Si O O Si Si O Si O O O O O Si Si O O O O O O O O O O O Si O Si O O O Si O O O Si O O O O O O O O Si Si O O O O O O O O Hf Hf O Hf Hf O O Hf O O Hf Hf O O O Hf O O O O O O O Hf O O Hf Hf Hf Hf O O Hf Hf O O O Hf Hf O O O O O O Hf O O Hf Hf O O O O Hf O O Hf O O O Hf O Hf O O O O O O O O O Tc O O O O O O O O O O O O O O Tc O O O O Tc O Tc Tc O Tc O O Tc O O O O O O O Tc O Tc O O Tc O O Tc Tc", "tags": "010100010111011111010101011000001110111100011011101101011010000110011010122222112222222112211212121211111112222112212221112122121212211111221111111111111111111111111111111111111111111111111111111111", "positions_angstrom": [[0.085, 1.847, 6.153], [1.044, 8.143, 9.182], [5.733, 1.923, 8.815], [1.364, 2.467, 11.18], [9.48, 2.924, 5.522], [9.494, 8.159, 6.093], [8.336, 3.964, 6.148], [1.171, 8.894, 12.183], [6.788, 7.422, 5.863], [2.975, 2.368, 11.054], [6.924, 1.813, 9.879], [3.77, 10.225, 12.227], [6.843, 3.628, 5.574], [3.286, 6.362, 11.23], [4.558, 7.366, 11.069], [3.64, 3.112, 12.35], [5.845, 6.654, 11.714], [10.132, 9.27, 12.531], [8.656, 5.58, 6.044], [8.196, 7.357, 12.765], [0.212, 9.227, 6.444], [0.202, 3.614, 11.193], [4.4, 2.756, 8.42], [0.699, 10.165, 16.494], [8.275, 7.118, 6.525], [8.751, 7.28, 9.626], [1.39, 8.929, 10.56], [4.267, 8.167, 5.081], [3.259, 9.254, 5.832], [3.869, 7.798, 8.2], [1.657, 8.867, 5.72], [5.261, 3.991, 5.835], [7.202, 2.039, 13.044], [8.111, 6.064, 10.491], [1.383, 7.372, 12.706], [4.216, 2.88, 5.21], [4.309, 8.781, 11.784], [6.571, 0.611, 12.529], [7.381, 6.206, 11.949], [3.564, 3.143, 9.75], [1.594, 2.156, 5.604], [10.28, 0.24, 5.957], [2.362, 7.375, 8.628], [4.792, 7.767, 9.518], [2.283, 9.898, 12.856], [8.092, 7.309, 8.145], [8.385, 1.541, 9.218], [3.458, 0.825, 11.054], [7.134, 3.186, 10.729], [3.715, 9.208, 7.402], [7.82, 3.306, 12.205], [8.493, 8.638, 10.524], [5.203, 6.975, 5.76], [7.426, 4.788, 12.725], [8.313, 3.641, 7.729], [7.605, 9.902, 12.817], [8.612, 8.818, 12.164], [0.012, 2.103, 7.754], [10.358, 7.071, 9.467], [4.516, 6.73, 7.2], [3.172, 1.799, 5.881], [5.078, 5.465, 5.135], [3.427, 1.845, 7.492], [0.965, 4.998, 11.591], [10.038, 3.683, 9.722], [3.462, 0.288, 5.324], [4.916, 3.97, 7.447], [-0.029, 4.127, 17.48], [6.502, 0.648, 10.904], [9.313, 2.744, 8.622], [2.073, 5.988, 12.25], [0.502, 9.185, 8.062], [8.461, 0.376, 20.505], [3.391, 4.164, 28.45], [0.914, 2.409, 30.208], [3.723, 5.914, 30.262], [8.973, 2.407, 30.263], [0.915, 5.912, 30.209], [7.357, 2.54, 26.573], [8.386, 2.494, 24.529], [2.28, 9.411, 28.735], [6.163, 9.413, 30.207], [4.868, 7.66, 29.837], [-0.383, 4.156, 29.838], [3.391, 0.662, 28.451], [0.863, 7.662, 28.25], [-0.384, 7.658, 29.836], [7.279, 5.892, 26.596], [8.701, 5.864, 19.901], [-0.381, 0.657, 29.838], [7.531, 9.41, 28.735], [7.383, 1.886, 22.632], [7.458, 9.566, 22.792], [8.643, 0.658, 28.45], [0.771, 0.717, 26.234], [6.114, 7.658, 28.25], [-0.498, 9.576, 26.119], [0.914, 9.409, 30.208], [3.329, 9.257, 22.708], [6.165, 5.913, 30.21], [5.342, 4.917, 21.25], [3.783, 6.967, 17.608], [5.9, 4.092, 26.152], [-0.502, 2.248, 22.906], [7.248, 4.165, 24.586], [8.487, 5.933, 24.908], [0.69, 4.134, 26.087], [2.28, 5.913, 28.735], [4.866, 0.66, 29.838], [3.722, 9.41, 30.262], [6.161, 2.409, 30.207], [0.553, 7.692, 26.093], [3.422, 9.419, 24.942], [8.974, 5.908, 30.26], [0.863, 4.16, 28.252], [-0.513, 5.835, 26.326], [7.53, 2.407, 28.736], [7.531, 5.908, 28.735], [3.72, 2.414, 30.263], [2.057, 9.511, 26.595], [9.404, 8.135, 21.281], [4.857, 2.438, 26.202], [8.641, 4.156, 28.451], [7.284, 9.292, 26.57], [2.281, 2.413, 28.735], [6.113, 0.66, 28.251], [9.808, 4.337, 24.237], [4.866, 4.162, 29.839], [3.232, 6.059, 24.89], [6.111, 4.162, 28.252], [4.718, 5.794, 26.268], [0.863, 0.663, 28.25], [8.642, 7.659, 28.448], [5.861, 7.622, 26.172], [7.55, 0.687, 24.896], [8.132, 6.019, 22.634], [5.866, 0.69, 26.098], [1.969, 7.686, 24.728], [3.392, 7.662, 28.448], [8.973, 9.408, 30.262], [8.388, 9.266, 24.811], [-0.012, 1.41, 18.498], [0.763, 3.911, 22.778], [7.192, 7.579, 24.663], [5.149, 3.666, 14.516], [8.51, 9.94, 17.529], [-0.484, 2.263, 25.755], [4.692, 2.485, 22.154], [1.714, 0.263, 24.377], [6.629, 7.745, 18.034], [2.887, 7.89, 20.324], [6.604, 9.009, 15.59], [1.138, 3.866, 18.903], [0.295, 4.246, 14.676], [6.51, 2.772, 20.071], [1.847, 4.444, 24.385], [5.391, 7.852, 21.377], [4.547, 4.502, 24.005], [5.761, 1.742, 17.687], [0.257, 5.703, 21.837], [4.758, 9.397, 26.511], [1.813, 2.098, 22.554], [2.012, 5.84, 26.566], [3.328, 6.418, 22.666], [8.014, 3.264, 17.887], [0.924, -0.191, 21.507], [2.653, 4.232, 21.67], [3.523, 3.685, 14.111], [9.799, 10.453, 23.62], [5.039, 0.357, 13.076], [8.229, 4.385, 15.483], [0.404, 9.23, 19.012], [9.713, 3.711, 15.846], [3.313, 4.716, 16.082], [4.294, 4.094, 22.28], [6.439, 3.068, 18.441], [1.874, 2.438, 26.625], [7.254, 0.404, 21.702], [1.828, 5.38, 19.093], [4.672, 0.398, 24.52], [4.515, 5.664, 16.9], [9.578, 2.036, 15.713], [5.765, 0.248, 20.942], [8.693, 7.354, 16.249], [2.596, 2.483, 14.804], [2.739, 5.306, 13.578], [9.68, 7.607, 24.561], [9.458, 3.218, 12.173], [9.228, 6.474, 21.387], [0.376, 3.459, 20.374], [3.757, 7.869, 21.759], [5.384, 4.58, 18.117], [4.483, 7.703, 24.656], [0.719, 0.714, 22.88], [2.411, 2.817, 18.568], [5.604, 6.206, 15.755], [-0.194, 10.331, 17.908], [7.583, 8.474, 16.844]]}, "run_times": ["melt and quench of 2 cells with the learned potential PET-MAD, 64 runs (198 atoms): 2,517 to 8,341 s each on 4 vCPUs (AMD EPYC, Intel Xeon).", "r²SCAN relaxation, 91 runs (198 atoms): 390 to 1,770 s each on 16 vCPUs (AMD EPYC, Intel Xeon).", "HSE06 single point (198 atoms): 1,706 s on 16 vCPUs (AMD EPYC).", "r²SCAN relaxation, 2 runs (198 atoms): 1,779 to 1,845 s each on 16 vCPUs (AMD EPYC, Intel Xeon)."]}